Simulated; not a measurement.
{"material": "amorphous Hf₆₇Zr₂₀Si₁₃ oxide", "nominal_atomic_percent": {"Hf": 22.33, "O": 66.67, "Si": 4.33, "Zr": 6.67}, "how_its_cells_were_made": "The learned potential PET-MAD-S 1.6 cooled 6 melts of about 100 atoms (starting temperature 4000 to 4500 K) at 88 to 99 K/ps, with its pressure corrected to DFT's, to 45% of their starting temperature, and then to 300 K in a few ps. VASP, in r²SCAN+rVV10 without spin, then relaxed each glass's atoms and volume at 0 K. Springs kept the hot anions from pairing. So fast a quench leaves more disorder than a real glass has, and the composition may really crystallise or unmix.", "cell": "Number 4 of 6. One cell's values scatter about the glass's.", "atoms_in_the_cell": {"Hf": 22, "O": 66, "Si": 4, "Zr": 7}, "structure": {"method": "A learned potential's quench, last relaxed in r²SCAN+rVV10 by our DFT code.", "cubic_cell_side_angstrom": 10.714, "positions_angstrom": {"Hf": [[1.96, 1.34, 5.21], [4.98, 7.16, 7.75], [10.11, 9.82, 6.04], [4.06, 9.42, 10.3], [6.21, 4.31, 5.6], [8.98, 8.75, 2.64], [5.33, 1.84, 0.61], [5.37, 5.67, 10.68], [7.93, 1.83, 7.48], [1.95, 9.78, 2.84], [7.37, 9.44, 8.39], [4.54, 9.47, 4.92], [0.44, 8.47, 0.16], [1.98, 6.74, 5.17], [0.44, 3.98, 3.48], [8.15, 5.11, 8.08], [2.81, 6.76, 2.05], [10.36, 0.83, 1.46], [3.64, 4.08, 7.64], [3.55, 3.87, 2.86], [10.62, 1.08, 9.05], [7.56, 7.78, 5.38]], "O": [[2.29, 9.03, 0.89], [8.29, 8.13, 9.59], [3.01, 10.42, 8.92], [8.61, 5.5, 10.09], [1.57, 6.63, 0.35], [4.37, 7.55, 0.65], [6.21, 8.52, 4.03], [1.78, 4.13, 9.36], [8.13, 4.71, 1.77], [3.41, 0.01, 6.47], [5.2, 0.53, 9.8], [4.89, 10.19, 1.28], [4.6, 3.18, 4.66], [9.03, 0.35, 2.97], [8.56, 8.73, 6.96], [4.3, 5.35, 1.67], [8.37, 6.85, 3.5], [10.52, 10.29, 10.44], [1.52, 1.64, 10.06], [0.06, 2.61, 5.16], [3.92, 5.52, 9.19], [7.21, 1.74, 1.0], [1.48, 7.66, 3.41], [6.0, 8.52, 6.59], [0.68, 10.7, 7.42], [3.83, 8.53, 3.17], [6.51, 5.18, 3.86], [9.72, 2.12, 10.63], [3.45, 8.04, 6.11], [6.4, 0.44, 7.5], [0.8, 8.05, 8.93], [2.12, 5.51, 7.11], [0.68, 10.61, 4.62], [8.67, 0.3, 8.65], [8.85, 0.83, 5.88], [4.78, 5.43, 6.58], [4.9, 2.1, 2.57], [7.39, 6.06, 6.35], [0.83, 8.29, 6.15], [0.63, 5.23, 5.09], [10.09, 2.61, 2.47], [7.76, 3.27, 8.97], [1.72, 4.87, 2.25], [5.24, 2.86, 7.13], [3.28, 5.74, 3.99], [9.08, 4.31, 4.08], [10.11, 5.34, 7.8], [5.94, 3.77, 0.11], [0.02, 9.41, 2.05], [6.84, 6.89, 0.8], [1.49, 0.79, 2.02], [3.79, 2.62, 9.16], [9.52, 7.43, 1.0], [3.16, 0.13, 4.06], [7.48, 9.32, 1.61], [3.25, 7.81, 8.7], [3.29, 2.98, 0.87], [6.38, 6.08, 8.81], [7.88, 3.64, 6.52], [5.6, 0.46, 4.7], [9.06, 8.92, 4.6], [6.99, 2.54, 4.31], [5.59, 8.69, 9.14], [10.05, 2.51, 7.76], [2.11, 2.79, 3.8], [2.26, 2.78, 6.77]], "Si": [[2.49, 2.88, 10.17], [5.51, 1.91, 4.07], [8.28, 6.97, 0.01], [8.03, 5.25, 3.27]], "Zr": [[4.51, 1.03, 7.95], [5.74, 8.51, 1.99], [1.83, 6.24, 9.12], [8.15, 3.35, 0.3], [2.16, 9.17, 7.5], [8.95, 1.96, 4.17], [0.44, 3.97, 6.79]]}}, "density": {"method": "The volume that VASP's r²SCAN+rVV10 gave after the learned potential's quench.", "known_error": "It was 4% from the measured density (root mean square) in 45 oxide glasses and dense films.", "g_per_cm3": 7.74}, "thermal_conductivity": {"method": "Calculated by the harmonic theory of Allen and Feldman, in r²SCAN+rVV10 without spin, by our plane-wave PAW DFT code. That relaxed the cell's atoms again at its volume, to 0.003 eV/Å, and found its force constants by perturbation theory, at 500 eV and Γ. They were interpolated to 4×4×4 wavevectors, with the long-ranged forces of the Born charges. A mode's diffusivity sums its couplings to the others by the heat flux, and we gave that sum's delta function a Gaussian's standard deviation of 1.2 meV, which is four spacings of the lower half of the modes. The modes have Bose–Einstein statistics, and the structure is frozen at every temperature. Anharmonicity, the long free paths of sound waves, any electrons' heat and a film's interfaces are left out.", "known_error": "It usually reads low, and it failed its check on films. For about 55 bulk oxide glasses at room temperature, it gave a median 0.8 of the measured value, and 0.65 to 1.1 for eight in ten. About a quarter of those were measured as diffusivities, which we multiplied by our own heat capacities. For 19 oxide and nitride films the median was 0.8 too, but that range was 0.5 to 1.6, and it predicted the changes between one laboratory's films no better than assuming none. In–Zn and In–Ga–Zn oxides read 0.45 to 0.75, and no oxide of Hf or Zr could be checked. Other temperatures are nearly unchecked, and the cold values can be much lower still, as Si₃N₄'s was at 100 K.", "at_300_k_w_per_m_k": 0.778, "along_x_y_and_z_at_300_k_w_per_m_k": [0.728, 0.789, 0.815], "by_temperature_w_per_m_k": {"100 K": 0.378, "150 K": 0.526, "200 K": 0.638, "250 K": 0.72, "300 K": 0.778, "400 K": 0.85, "500 K": 0.89, "600 K": 0.915}}, "dielectric_response": {"method": "Perturbation theory in r²SCAN+rVV10 by our DFT code, on a shifted 2×2×2 mesh, with the ions' part from the harmonic modes at Γ. One soft mode can dominate that part in a cell.", "known_error": "These weren't themselves checked against measurements. In 356 oxide cells both constants were a median 2% above those of a method in VASP, whose static constant erred by about 25% against measured oxides. That one was 1.6 to 1.8 times too high for five of nine films with much La or Zr, and only 0.4 to 0.6 of the four highest measured constants, those of Nb₂O₅, SrTa₂O₆, LaLuO₃ and a bismuth borate.", "electronic_dielectric_constant": 4.16, "static_dielectric_constant": 17.1, "mean_born_charges_e": {"Hf": 4.96, "O": -2.4, "Si": 3.67, "Zr": 4.94}}, "run_times": ["r²SCAN+rVV10 relaxation, perturbation theory with a field and Allen–Feldman sums in our DFT code (99 atoms): 752 s on 16 vCPUs (AMD EPYC)."]}